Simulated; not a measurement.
{"formula": "ZrVO4", "space_group": "I4_1md", "property": "electronic permittivity and Born charges", "method": {"name": "HSE06 perturbation theory, with the ions held, on the structure from r²SCAN+U (U = 1 eV on V), in its magnetic order", "program": "dft", "known_error": "In our tests of HSE06 on 15 magnetic insulators, beside four in which it gave no value or didn't finish, the electronic permittivity was typically 6% from the measured one, and no crystal's mean error was much over 10%, except in two compounds of Eu, whose values were 20 and 51% too high."}, "notes": ["The indices and the reflectance, at normal incidence, hold well below the gap and above the vibrations, and the polarisability is by Clausius and Mossotti's relation. A single permittivity is a mean over directions, and the single index and the reflectance follow from the mean electronic permittivity. The principal indices are listed lowest first, and the birefringence is their spread.", "Tensors have x along a and y in the plane of a and b, and a Born tensor is that of the atom at its site's listed position, with a row for each direction of the field. An element's sites are numbered in the structure's order.", "The remaining notes are on the crystal's structure and ground state.", "r²SCAN+U can choose the wrong magnetic order, or give one to a crystal that really has none.", "A U can give moments to a compound with one d electron that really has none, as it does the metal SrVO₃, and VO₂, whose ions really pair."], "caution": "Some of these results are doubtful; see the notes after them.", "values": {"electronic_permittivity": 5.73, "refractive_index": 2.39, "principal_refractive_indices": [2.344, 2.344, 2.492], "birefringence": 0.148, "reflectance_below_the_gap": 0.169, "electronic_polarisability_Å3_per_formula_unit": 9.95, "electronic_permittivity_tensor": [[5.49, 0, 0], [0, 5.49, 0], [0, 0, 6.21]], "born_charges_e": [{"site": "Zr", "mean": 5.96, "tensor": [[6.41, 0, 0], [0, 4.41, 0], [0, 0, 7.06]]}, {"site": "V", "mean": 6.02, "tensor": [[6.22, 0, 0], [0, 5.18, 0], [0, 0, 6.65]]}, {"site": "O1", "mean": -2.91, "tensor": [[-1.22, 0, 0], [0, -4.13, 0.47], [0, 0.47, -3.39]]}, {"site": "O2", "mean": -3.07, "tensor": [[-1.32, 0, 0], [0, -4.43, -0.61], [0, -0.25, -3.47]]}]}, "structure": {"cell": {"a": 6.662, "c": 6.137}, "sites": [["Zr", "4a", 0, 0, 0], ["V", "4a", 0, 0, 0.4998], ["O", "8b", 0, 0.1919, 0.2729], ["O", "8b", 0, 0.1971, 0.7344]], "relaxed_in": "r²SCAN+U (U = 1 eV on V)", "starting_structure": "a calculated one from the Alexandria database"}, "ground_state": {"method": "r²SCAN+U", "program": "dft", "energy_above_hull_meV_per_atom": 104, "magnetic_order": "ferromagnetic"}, "notes_on_the_results": {"notes": ["Where the gap without exact exchange is narrow or closed, as it is here, HSE06's electronic permittivity can be far off.", "The structure's stability wasn't tested in HSE06. In r²SCAN+U a vibration at Γ is imaginary, at 237i cm⁻¹.", "The remaining notes are on the crystal's structure and ground state.", "Another structure of this formula, one from Alexandria in space group P2/c, lies 98 meV per atom below the crystal."]}, "run_times": {"this_property": ["HSE06 single point (12 atoms, 4×4×4 k-mesh, spin-polarised): 2.2 min on 16 vCPUs (Intel Xeon).", "HSE06 DFPT permittivity and Born charges with their ground state (12 atoms, 4×4×4 k-mesh, further k-points of its own for the field's response, spin-polarised): 3.5 min on 32 vCPUs (Intel Xeon).", "Together these used 2.4 vCPU-hours."]}}